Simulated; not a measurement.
{"fragment": "IrCl(CO)3", "formula": "IrC3O3Cl", "covered_by": "Ir*, 30 in the cell, or 19.1 a nm²", "face": "IrSi(011)", "about": "Part of a network of reactions for the thermal atomic layer deposition of IrSi on itself. The slab was cut from the crystal at rev-vdW-DF2's lattice (a = 5.556, b = 3.295, c = 6.265 Å), and is 7.4 Å thick, with its lowest 50% of atoms held and Si outermost. In rev-vdW-DF2 it had the lowest surface energy, by only 1 to 3%, of 38 endings of 9 low-index faces that aren't polar, each in its smallest cell, at chemical potentials midway between those of the film's equilibria with its two neighbouring solids. In rev-vdW-DF2's tests of this slab with Cl, CO and an adatom, a finer k-mesh than the energies' moved an energy of adsorption by up to 0.03 eV (1.6%), and more held layers by 0.07 eV (4.1%), where the percentages are of those energies' mean size.", "method": "Plane-wave PAW DFT in our DFT code. rev-vdW-DF2 made the structures and vibrations, from starts that learned potentials proposed, and r²SCAN+rVV10, optB88-vdW and RPBE are single points on those structures. optB88-vdW is close kin to rev-vdW-DF2, so their agreement shows little. RPBE has no dispersion, so it binds large fragments too weakly, to the slab and to each other. A star marks what is adsorbed. Energies are electronic, with no zero-point energy unless they say so. PET-MAD ran with D3 dispersion. The slab is Ir48Si48, with its lowest 48 atoms held, in a cell of 1.57 nm² by 27.5 Å, with a dipole correction. Its k-mesh is 2×2 shifted for structures and 2×2 shifted for energies, which are extrapolated from a Gaussian smearing of 0.2 eV. Each energy had a search for lower electronic states. rev-vdW-DF2's also tested for a magnet, and the other methods have spin only where it found one. In a bond or a structure the slab's atoms are marked (s) and the layer's (l), and z is from the slab's highest atom under the layer alone. Atoms count as bonded within 1.22 times the sum of their covalent radii plus 0.1 Å, and hollows of different stacking aren't told apart. Wavenumbers are with the slab held still, so by the reduced mass the stretch of a bond to one of its atoms is too low, by up to about half where that atom is much the lighter. The layer is held still too, so the stretch of a heavy atom's bond to one of its light atoms can be several times too low. The layer serves as the surface. Its atoms stay near their places in the lowest arrangement found in which all touch the slab, and none of the slab's moves by over about 1.8 Å. Each energy is taken against that layer alone. Whatever the equation names is added to the whole layer. Whether such a layer would form, or last at a process's temperature, isn't tested here.", "the_layer_alone_in_rev-vdW-DF2": {"copies_by_their_bonds": {"Ir to 1 Si": 10, "Ir to 1 Ir and 2 Si": 6, "no bond to the slab": 4, "Ir to 1 Ir": 2, "Ir to 1 Ir and 1 Si": 2, "Ir to 2 Ir and 1 Si": 2, "Ir to 4 Ir and 2 Si": 2, "Ir to 4 Ir and 3 Si": 2}, "contacts_of_bonding_length_between_copies": {"Ir–Ir": 92}}, "known_errors": ["Against 9 binding energies of H, O and small molecules on Ru, Rh and Ir, derived from measurements, the mean absolute error was 0.33 eV (29% of the mean size) in rev-vdW-DF2, 0.49 (43%) in r²SCAN+rVV10, 0.33 (29%) in optB88-vdW and 0.29 (25%) in RPBE. In rev-vdW-DF2, all of them were too strong. RPBE's error is mostly that of NH₃ and two alkanes, which it binds too weakly or not at all. In rev-vdW-DF2, 7 differences between them of over 0.2 eV (0.61 on average) were 25% off, and 100% had the right sign. So rev-vdW-DF2 missed our pass mark (0.2 eV and 25%, with differences under 50% off and 85% right in sign). Trends between faces are barely tested. No measured case had a halogen, a precursor or a large ligand, or was on Mo or a compound.", "In all 26 whole reactions that were checked against tabulated enthalpies (of metal halides, carbonyls and RuO₄), all four methods put the way from the gaseous precursor to the film too far uphill, by a mean 1.6 to 1.9 eV a molecule (47% to 57% of the mean size). Their spread doesn't show this error, and how it's shared among the steps is unknown.", "That check is of clean faces. Among spectators only two values were checked, water's binding among O on Ru and CO's barrier to burning among O on Rh (with 0.44 of a layer, against the measured 0.5), and the mean absolute error was 0.18 eV (20% of the mean size) in rev-vdW-DF2, 0.33 (37%) in r²SCAN+rVV10, 0.18 (21%) in optB88-vdW and 0.27 (30%) in RPBE. These are too few for a pass.", "A lower arrangement may exist. A fragment that is no step's reactant has seldom had such a start.", "Of 161 random states and tops on covered faces, a search twice as long from another seed found one lower by over 0.1 eV for 29 (18%), by 1.12 eV at most, and only a higher one for 25. It found one for 1 of the 2 that had none.", "In 14 random cases with no spin in the narrower cells, VASP's r²SCAN+rVV10 gave the saddles' heights over their two ends within 0.008 eV of this program's on average (1.0% of their mean size), and 0.04 eV at worst."], "search": "The learned potential PET-MAD relaxed 112 starts, and then 96 changes to the lowest. The starts brought the free molecule down onto the layer, and as that could bond its centre to the surface, 72 more were docked. Another learned potential relaxed the lowest again, with more starts. DFT relaxed 5 of the proposed structures.", "reaction": "IrCl(CO)3(g) → IrCl(CO)3*", "its_energy_eV": {"covered": {"rev-vdW-DF2": -3.57, "r²SCAN+rVV10": -3.89, "optB88-vdW": -3.52, "RPBE": -1.96, "range": "1.93 eV, 60% of their mean size (0.37 eV without RPBE)", "signs": "agree"}}, "in_rev-vdW-DF2": {"bonded": "Ir to 4 Ir; C to 1 Ir (×2); Cl to 1 Ir", "bonds_to_the_slab_Å": {"Ir1–Ir(l)": [2.71, 2.72, 2.89, 2.98], "C2–Ir(l)": [2.03], "C4–Ir(l)": [1.95], "Cl8–Ir(l)": [2.3]}, "own_bonds_Å": {"Ir1–C2": 2.08, "C2–O3": 1.18, "Ir1–C4": 2.07, "C4–O5": 1.19, "Ir1–C6": 1.89, "C6–O7": 1.15, "Ir1–Cl8": 2.51}, "bader_charge_e": -0.39, "bader_charges_e": {"Ir1": 0.49, "C2": 0.83, "O3": -1.06, "C4": 0.83, "O5": -1.08, "C6": 1.0, "O7": -1.07, "Cl8": -0.32}, "work_function_eV": {"the_layer_alone": 5.57, "with_it": 5.83}, "wavenumbers_cm-1": "38 49 53 61 76 82 94 118 193 220 231 271 342 373 403 432 455 464 469 504 587 1788 1807 2034", "structure_Å": "Ir1 0.00 0.00 4.08; C2 0.89 1.87 4.35; O3 1.35 2.40 5.29; C4 -1.87 0.88 3.91; O5 -2.68 1.31 4.66; C6 -0.45 -0.41 5.87; O7 -0.75 -0.68 6.95; Cl8 2.20 -1.11 4.58; Ir(l) 0.48 2.44 2.44; Ir(l) 0.84 -0.22 1.50; Ir(l) -1.60 0.66 2.00; Ir(l) -1.08 -1.99 2.28; Ir(l) 3.08 -1.35 2.48"}, "notes": ["So that value says nothing of the layer's effect, and isn't given."], "doubts": ["Some of these results are doubtful; see the notes after them."], "notes_on_the_results": {"doubts": ["In rev-vdW-DF2 1 of 5 starts of IrCl(CO)3* didn't stay as they were. The lowest of those became IrCl(CO)2* + CO*, 0.08 eV below the given state, which may be short-lived.", "On PET-MAD 79 of 112 starts of IrCl(CO)3* broke up, so it may split as it lands. Its state is only the lowest that stayed whole."]}, "run_times": ["a search for a fragment's layers with the learned potential PET-MAD (132 atoms): 4,849 s on 16 vCPUs (AMD EPYC).", "anneals by molecular dynamics, and relaxations with a learned potential, and not DFT (126 atoms): 136 s on one shared H100.", "relaxations with a learned potential, and not DFT, 2 runs (126 to 134 atoms): 2 to 25 s each on one shared H100.", "rev-vdW-DF2 relaxation of a slab in our DFT code, 10 runs (126 to 134 atoms): 260 to 1,169 s each on 16 vCPUs (AMD EPYC, Intel Xeon).", "rev-vdW-DF2 single point on a slab in our DFT code, with a search for lower electronic states, 4 runs (126 to 134 atoms): 56 to 1,202 s each on 16 vCPUs (AMD EPYC, Intel Xeon).", "a search for a fragment's poses with the learned potential PET-MAD (134 atoms): 2,539 s on 16 vCPUs (AMD EPYC).", "r²SCAN+rVV10 single point on a slab in our DFT code, with a search for lower electronic states, 2 runs (126 to 134 atoms): 240 to 590 s each on 16 vCPUs (AMD EPYC, Intel Xeon).", "optB88-vdW single point on a slab in our DFT code, with a search for lower electronic states, 2 runs (126 to 134 atoms): 52 to 80 s each on 16 vCPUs (AMD EPYC).", "RPBE single point on a slab in our DFT code, with a search for lower electronic states, 2 runs (126 to 134 atoms): 44 to 150 s each on 16 vCPUs (AMD EPYC, Intel Xeon).", "rev-vdW-DF2 force constants of an adsorbate by finite differences in our DFT code, 2 runs (134 atoms): 816 to 1,030 s each on 16 vCPUs (AMD EPYC)."]}